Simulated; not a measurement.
{"formula": "Sc6NiSn2", "space_group": "P-62m", "property": "a calculation that gave no result", "of": {"calculation": "magnetocrystalline anisotropy", "settings": {"functional": "r2SCAN", "self-consistent": false}}, "method": {"name": "magnetocrystalline anisotropy, for the crystal as relaxed in r²SCAN", "program": "dft"}, "notes": ["The remaining notes are on the crystal's structure and ground state.", "r²SCAN can give a metal moments that are too large, or that the real one lacks, and can choose the wrong order."], "structure": {"cell": {"a": 7.977, "c": 3.597}, "sites": [["Sc", "3f", 0.3949, 0, 0], ["Sc", "3g", 0.7622, 0, 0.5], ["Ni", "1a", 0, 0, 0], ["Sn", "2d", "1/3", "2/3", 0.5]], "relaxed_in": "r²SCAN", "starting_structure": "a calculated one from the Alexandria database"}, "ground_state": {"method": "r²SCAN", "program": "dft", "energy_above_hull_meV_per_atom": 15, "magnetic_order": "ferromagnetic"}, "notes_on_the_results": {"notes": ["The anisotropy is not settled, since the spins' response to spin–orbit coupling could not be solved."]}, "run_times": {"this_calculation": ["r²SCAN single point with force-theorem magnetic anisotropy, stopped by an error (9 atoms, 275 k-points, spin-polarised): 44 s on 16 vCPUs (AMD EPYC)."]}}